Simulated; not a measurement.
{"formula": "Ca5Ga2Sb6", "space_group": "Pbam", "property": "effective masses", "method": {"name": "r²SCAN+rVV10 without spin–orbit coupling or phonons, as the bare bands' conductivity masses, averaged over each edge's carriers at 300 K", "program": "The DFT code and BoltzTraP2 26.3.1"}, "notes": ["A carrier's mass is the harmonic mean over directions.", "The distance to the next band is the least at one k-point, among the states within 0.1 eV of the edge.", "Spin–orbit coupling on its heavy atoms can change the masses markedly.", "Spin–orbit coupling splits a degenerate valence top, and can make the holes' density-of-states mass lighter.", "Coordinates of k are in the reciprocal axes of the conventional cell.", "The remaining notes are on the crystal's structure and ground state.", "The ground state's band edges weren't searched for again with spin–orbit coupling, so its gap with that may be too wide. The ground state's two gaps alone don't show whether spin–orbit coupling has inverted the bands."], "caution": "Some of these results are doubtful; see the notes after them.", "values": {"electron_mass_mₑ": 0.29, "electron_masses_by_direction_mₑ": {"along c": 0.15, "along b": 0.32, "along a": 1.5}, "electron_density_of_states_mass_mₑ": 0.67, "effective_density_of_conduction_states_at_300_K_per_cm3": 1.4e+19, "conduction_bottom_at": "near k = (0, 0.41, 0)", "distance_to_the_next_conduction_band_eV": 0.0, "hole_mass_mₑ": 0.37, "hole_masses_by_direction_mₑ": {"along c": 0.15, "along b": 0.98, "along a": 3.5}, "hole_density_of_states_mass_mₑ": 1.1, "effective_density_of_valence_states_at_300_K_per_cm3": 3e+19, "valence_top_at": "near k = (0, 0.41, 0)", "distance_to_the_next_valence_band_eV": 0.0}, "structure": {"cell": {"a": 12.056, "b": 13.959, "c": 4.439}, "sites": [["Ca", "2a", 0, 0, 0], ["Ca", "4g", 0.0914, 0.2475, 0], ["Ca", "4g", 0.1726, 0.516, 0], ["Ga", "4h", 0.1704, 0.7113, 0.5], ["Sb", "4g", 0.1624, 0.8219, 0], ["Sb", "4h", 0.0242, 0.4002, 0.5], ["Sb", "4h", 0.1553, 0.0922, 0.5]], "relaxed_in": "r²SCAN+rVV10", "starting_structure": "a calculated one from the Materials Project"}, "ground_state": {"method": "r²SCAN+rVV10", "program": "dft", "energy_above_hull_meV_per_atom": 0, "magnetic_order": "none"}, "notes_on_the_results": {"notes": ["Two bands meet at the valence top.", "Spin–orbit coupling may invert these bands, which would make these masses false.", "The gap of these bands, 0.11 eV, is well under HSE06's with spin–orbit coupling, 0.30, so a light band's mass is probably too light.", "The remaining notes are on the crystal's structure and ground state.", "In r²SCAN+rVV10, a gap as narrow as this crystal's is often half the real one, or less."], "on_the_method": {"known_error": "These bands' gap is far from HSE06's, which our tests don't cover, and a light band's mass can then be off by a factor of two or more."}}, "run_times": {"this_property": ["r²SCAN+rVV10 single point with band energies, 7 runs (26 atoms, 40 k-points): from 17 s (bands at 1 k-point) to 1.7 min (bands at 320 k-points) on 16 vCPUs (AMD EPYC), summing to 7.6 min.", "BoltzTraP2, band interpolation and Boltzmann transport (26 atoms, 9 bands, 473 irreducible k-points): 6 s on 4 vCPUs (Intel Xeon).", "Together these used 2.0 vCPU-hours."]}}